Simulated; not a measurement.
{"formula": "ZnO", "space_group": "P6_3mc", "property": "relaxed structure and formation energy", "method": {"name": "r²SCAN", "program": "dft", "known_error": "On oxides and halides in our tests, it missed measured formation enthalpies by 0.07 eV per atom and volumes by 1% on average. Its competing phases and elements may have used any of our builds. Put on one zero, their energies agreed within 0.13 meV per atom in nine of ten, but about one magnetic run in fifty ended in another state."}, "notes": ["A learned potential took the relaxation's first steps, and DFT finished it. No distortion of lower symmetry was looked for, except any that an order of spins or orbitals brings, so the crystal may be unstable against one.", "The hull is built from a list of measured and predicted phases of these elements, in the same method. Most of those were relaxed by a learned potential and then loosely by DFT, which in a few left the potential's cell as it was.", "A label such as Zn1 counts that element's sites, in the structure's order.", "A crystal with this formula and space group has been made, but this one began from another, predicted structure, and needn't have the same arrangement of atoms.", "The formation energy is relative to hcp Zn and O₂ molecules.", "The gap of an oxide of Zn, Cd, In or tetravalent Sn in r²SCAN is often half the real one."], "structure": {"cell": {"a": 3.226, "c": 10.473}, "sites": [["Zn", "2a", 0, 0, 0], ["Zn", "2b", "1/3", "2/3", 0.2502], ["O", "2a", 0, 0, 0.1887], ["O", "2b", "1/3", "2/3", 0.4385]], "relaxed_in": "r²SCAN", "before_relaxation": {"source": "a calculated one from the Open Quantum Materials Database", "space_group": "P6_3mc", "cell": {"a": 3.252, "c": 10.569}, "sites": [["Zn", "2a", 0, 0, 0], ["Zn", "2b", "1/3", "2/3", 0.2503], ["O", "2a", 0, 0, 0.1881], ["O", "2b", "1/3", "2/3", 0.4381]]}}, "values": {"formation_energy_eV_per_atom": -1.632, "energy_above_hull_meV_per_atom": 0, "cohesive_energy_eV_per_atom": 3.79, "band_gap_eV": 1.18, "gap_is_direct": true, "least_direct_gap_eV": 1.18, "density_g_per_cm3": 5.73, "volume_Å3_per_atom": 11.8, "magnetic_order": "none", "dimensions_of_bonding": 3, "is_polar": true, "nearest_neighbours_Å": {"Zn–O": 1.97}, "neighbours": {"Zn1": "4 O (3 at 1.97 and 1 at 1.98 Å) [ZnO₄ tetrahedron]", "Zn2": "4 O at 1.97 Å [ZnO₄ tetrahedron]", "O1": "4 Zn (3 at 1.97 and 1 at 1.98 Å)", "O2": "4 Zn at 1.97 Å"}, "shortest_distances_of_other_pairs_Å": {"Zn–Zn": 3.21}, "lowest_mixture_of_other_formulas": [{"formula": "ZnO2", "space_group": "Pa-3", "share_of_atoms": 0.75, "formation_energy_eV_per_atom": -0.887, "structure_is_from": "the Materials Project"}, {"formula": "Zn", "share_of_atoms": 0.25}], "energy_above_that_mixture_meV_per_atom": -966}, "measured": ["Measured on ZnO (wurtzite, P63mc): band gap 3.2 eV.", "Measured on ZnO (wurtzite, P63mc): band gap 3.37 eV.", "Measured on ZnO (phase not stated): band gap 3.37 eV (bulk literature value).", "Measured on ZnO (wurtzite): band gap 3.44 eV (direct, T up to about 10 K).", "Measured on ZnO (wurtzite, P63mc): cohesive energy 3.76 eV per atom.", "Measured on ZnO (wurtzite, P63mc): density 5.7 g/cm³ (300 K).", "Measured on ZnO (zincite, P63mc): density 5.61 g/cm³.", "Measured on ZnO (zincite, P63mc): density 5.6 g/cm³.", "Measured on ZnO (zincite, P63mc): formation enthalpy -348.28 kJ/mol, or -1.8048 eV/atom (298 K).", "Measured on ZnO (hexagonal, P63mc): formation enthalpy -350.5 kJ/mol, or -1.816 eV/atom (298 K).", "Measured on ZnO (zincite, P63mc): formation enthalpy -348.3 kJ/mol (298 K)."], "notes_on_the_results": {"notes": ["Through its 4 O, each Zn shares corners with 12 Zn (Zn–O–Zn 109 to 110°).", "Another structure of this formula, one from the Materials Project in space group F-43m, lies 4 meV per atom above the crystal, which counts as a tie, and has nearly the same volume.", "No moments survive from a start with parallel spins.", "The band gap is direct, at Γ."]}, "run_times": {"relaxation_and_ground_state": ["The learned potential PET-MAD, first guess at the structure, which DFT may not use (8 atoms): 11 s on 4 vCPUs (AMD EPYC).", "r²SCAN single point, 2 runs (8 atoms): 7 s (147 k-points, spin-polarised) and 8 s (576 k-points) on 4 vCPUs (AMD EPYC).", "r²SCAN relaxation (8 atoms, 147 k-points, 4 steps): 7 s on 4 vCPUs (AMD EPYC).", "r²SCAN single point with band energies, 2 runs (8 atoms, 147 k-points): 5 s (bands at 3 k-points) and 9 s (bands at 78 k-points) on 4 vCPUs (AMD EPYC).", "Together these used 3.1 vCPU-minutes."]}}